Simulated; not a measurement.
{"formula": "VFeBeGa", "space_group": "F-43m", "property": "plasma frequency and Fermi velocity", "method": {"name": "r²SCAN", "program": "The DFT code and BoltzTraP2 26.3.1", "known_error": "In our tests on 28 metals, its plasma frequencies missed the measured ones by 13% in the median and were mostly too high, most of all in the magnets Fe and FeSn, at 1.7 and 2.6 times the measured."}, "notes": ["BoltzTraP2 interpolated the bands from 663 irreducible k-points. The sums over the Fermi surface are at 300 K, without spin–orbit coupling, averaged over magnetic domains. The plasma frequency is Drude's, unscreened. All electrons are taken to have one mean free path λ, which isn't calculated. Correlations that make electrons heavier are left out.", "These are the figures of the magnetic order that is given, and can change much with that order.", "The remaining notes are on the crystal's structure and ground state.", "r²SCAN puts the magnetic metals Cr, Fe and Co too low in energy beside many of their compounds, so one that has been made can seem unstable, most of all where that element is among its competing phases.", "r²SCAN can give a metal moments that are too large, or that the real one lacks, and can choose the wrong order."], "caution": "Some of these results are doubtful; see the notes after them.", "structure": {"cell": {"a": 5.647}, "sites": [["V", "4a", 0, 0, 0], ["Fe", "4c", 0.25, 0.25, 0.25], ["Be", "4d", 0.75, 0.75, 0.75], ["Ga", "4b", 0.5, 0.5, 0.5]], "relaxed_in": "r²SCAN", "starting_structure": "a calculated one from the Open Quantum Materials Database"}, "values": {"plasma_frequency_eV": 1.13, "rms_fermi_velocity_1e5_m_per_s": 2.37, "resistivity_times_mean_free_path_1e-16_ohm_m2": 94.8}, "ground_state": {"method": "r²SCAN", "program": "dft", "energy_above_hull_meV_per_atom": 129, "magnetic_order": "antiferromagnetic"}, "notes_on_the_results": {"notes": ["On their own k-mesh, these sums have 0.098 states per eV and atom at the Fermi level.", "In this method it has few carriers, whose number rests on a slight overlap of the bands, so these figures are only rough.", "The remaining notes are on the crystal's structure and ground state.", "In its magnetic order, a distortion strains the crystal by up to 0.3% and shifts atoms by up to 0.01 Å, which is averaged out in the structure that is given."]}, "run_times": {"this_property": ["r²SCAN single point with band energies, 5 runs (8 atoms, 2,916 k-points, spin-polarised): from 21 s (bands at 266 k-points) to 53 s (bands at 98 k-points) on 16 vCPUs, summing to 3.2 min.", "BoltzTraP2, band interpolation and Boltzmann transport, 3 runs (8 atoms, 8 bands): from 6 s (98 irreducible k-points) to 6 s (663 irreducible k-points) on 4 vCPUs (AMD EPYC), summing to 18 s.", "Together these used 52 vCPU-minutes."]}}